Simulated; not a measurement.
{"formula": "Ca2YCu2Al7", "space_group": "R-3m", "property": "electric field gradients and quadrupole couplings", "method": {"name": "r²SCAN", "program": "dft", "known_error": "In our tests on 74 crystals, 83 quadrupole couplings of various elements lay typically 10% from the measured ones, and within 25% four times in five, though small ones can be far off."}, "notes": ["The gradients are for atoms at rest. Vzz is the tensor's principal value of largest size. A coupling is the size of eQVzz/h, for the isotope's tabulated quadrupole moment Q (Stone, IAEA, INDC(NDS)-0833, 2021). A site's number counts its element's sites in the structure's order.", "At Ca, Y, Al1 and Al2, a coarser mesh of k-points may change the gradient by up to a quarter, or by 0.04 × 10²¹ V/m² where it is small."], "structure": {"cell": {"a": 5.507, "c": 25.685}, "sites": [["Ca", "6c", 0, 0, 0.1426], ["Y", "3a", 0, 0, 0], ["Cu", "6c", 0, 0, 0.335], ["Al", "3b", 0, 0, 0.5], ["Al", "18h", 0.1649, 0.8351, 0.2568]], "relaxed_in": "r²SCAN", "starting_structure": "a calculated one from the Open Quantum Materials Database"}, "values": {"sites": {"Ca": {"Vzz_1e21_V_per_m2": -0.47, "asymmetry": 0.0, "isotope": "43Ca", "quadrupole_coupling_size_MHz": 0.461, "highest_NQR_line_MHz": 0.099}, "Y": {"Vzz_1e21_V_per_m2": 3.76, "asymmetry": 0.0}, "Cu": {"Vzz_1e21_V_per_m2": -0.83, "asymmetry": 0.0, "Vzz_axis": "along c", "isotope": "63Cu", "quadrupole_coupling_size_MHz": 4.39, "highest_NQR_line_MHz": 2.2}, "Al1": {"Vzz_1e21_V_per_m2": 0.64, "asymmetry": 0.0, "isotope": "27Al", "quadrupole_coupling_size_MHz": 2.27, "highest_NQR_line_MHz": 0.68}, "Al2": {"Vzz_1e21_V_per_m2": -0.73, "asymmetry": 0.7, "isotope": "27Al", "quadrupole_coupling_size_MHz": 2.6, "highest_NQR_line_MHz": 0.723}}}, "ground_state": {"method": "r²SCAN", "program": "dft", "energy_above_hull_meV_per_atom": 17, "magnetic_order": "none"}, "notes_on_the_results": {"notes": ["By Löwdin's projections, Cu's d orbitals hold 9.72 electrons, and dxy + dx²−y² − (dxz + dyz)/2 − dz² is +0.05, with z along the axis of Vzz. These counts move charge from anions to cations, so they compare only between sites with like neighbours, and to about 0.03 electron. A positive imbalance makes Vzz more positive, but uneven p orbitals, which aren't counted, often outweigh it."]}, "run_times": {"this_property": ["r²SCAN single point with electric field gradients (12 atoms, 864 k-points): 9 s on 16 vCPUs (AMD EPYC).", "r²SCAN single point with electric field gradients (12 atoms, 500 k-points): 19 s on 4 vCPUs (AMD EPYC).", "r²SCAN single point (12 atoms, 500 k-points): 20 s on 4 vCPUs (AMD EPYC).", "Together these used 5.0 vCPU-minutes."]}}